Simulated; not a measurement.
{"formula": "RhPt9In2", "space_group": "P4/mmm", "property": "magnetocrystalline anisotropy and orbital moments", "method": {"name": "r²SCAN with spin–orbit coupling, in the projected form, by second variation, summed by tetrahedra", "program": "dft", "known_error": "On 20 ferromagnetic metals in our tests, given their measured structures and orders, it had the measured easy direction for 16 and the anisotropy constant within a factor of two for 10, but another order can reverse its sign. r²SCAN has no unique form for spins that can tilt. On 60 random magnets with small cells, in the DFT code but with smearing, older PAW data and coarser k-meshes, the spin–orbit part in its multicollinear form, which we trust less, differed from the projected form's by a median of 21%, and had the other sign for 6. In the projected form, second variation came within 10% of self-consistent runs for 56 of the 58 of those that had both."}, "notes": ["With so heavy an element, second variation can be a third off a self-consistent result.", "The anisotropy is for 0 K, and includes the dipolar energy. We haven't tested the orbital moments against measurements.", "An element's sites are numbered as they come in the structure.", "The remaining notes are on the crystal's structure and ground state.", "The magnetic orders were compared without spin–orbit coupling, which is strong on Rh, and can change which is lowest.", "r²SCAN can give a metal moments that are too large, or that the real one lacks, and can choose the wrong order."], "structure": {"cell": {"a": 3.987, "c": 11.924}, "sites": [["Rh", "1a", 0, 0, 0], ["Pt", "1c", 0.5, 0.5, 0], ["Pt", "2e", 0, 0.5, 0.5], ["Pt", "2h", 0.5, 0.5, 0.3301], ["Pt", "4i", 0, 0.5, 0.1604], ["In", "2g", 0, 0, 0.331]], "relaxed_in": "r²SCAN", "starting_structure": "a calculated one from the Alexandria database"}, "values": {"anisotropy_constant_MJ_per_m3": -1.12, "anisotropy_energy_meV_per_magnetic_atom": -1.3, "easy_plane_at_right_angles_to": "c", "direction_is_clear_of_the_k_point_error": true, "spin_magnetisation_T": 0.16, "orbital_moments_μB": {"spins along c": {"Rh": -0.002, "Pt1": 0.102, "Pt2": 0.004, "Pt3": 0.007, "Pt4": 0.064}, "spins along a": {"Rh": 0.053, "Pt1": 0.08, "Pt2": 0.005, "Pt3": 0.016, "Pt4": 0.051}}}, "ground_state": {"method": "r²SCAN", "program": "dft", "energy_above_hull_meV_per_atom": 16, "magnetic_order": "ferromagnetic"}, "notes_on_the_results": {"notes": ["Spin–orbit coupling is added to the collinear state by second variation. In r²SCAN the spin moments within atomic spheres are Rh 1.11, Pt1 0.32, Pt2 0.04, Pt3 0.08, Pt4 0.27 μB. The magnetic atoms are taken to be those of Rh.", "The spins lie in the plane at right angles to c. Along c they cost 1.33 meV per magnetic atom more, so K = −1.12 MJ/m³, to within about 0.17 from the k-points and how they are summed.", "In meV per magnetic atom, the energy along a less that along c is made of −1.57 from spin–orbit coupling in second variation with smearing, +0.26 from removing the smearing and −0.01 from the dipolar fields between the atoms (without a sample's shape). Half the change in each element's spin–orbit energy is Rh −0.08, Pt −0.82, In −0.02. That splits what two elements cause together equally between them, and would add up to the first part if second order were exact. Here the shares add up to −0.91, which is far from it, so they are at best a rough guide to which element causes the anisotropy.", "Orbital moments are means over a site's atoms, projected on orthogonalised (Löwdin) atomic orbitals, in second variation, and positive where parallel to the atom's spin.", "The anisotropy field 2|K|/M would be 17.2 T, but no field, magnetic hardness or energy product is given as a value where μ₀M is under 0.2 T.", "The dipolar part is summed over the spin density of the run without spin–orbit coupling. It leaves out each atom's field on itself, taking an atom to be all the points that lie nearest to it.", "In its projected form, r²SCAN sees the spin density only along the direction that is being tested, so a tilt of the spins away from that direction has no exchange field.", "The finest k-mesh has 5,400 points. The directions' energies are summed on it by tetrahedra, which have no smearing but converge more slowly with the k-mesh. The density, the spin and orbital moments and the elements' shares have a Gaussian smearing of 0.1 eV. The PAW data and the cutoff, of 627 eV, are the defaults of the DFT code."]}, "run_times": {"this_property": ["r²SCAN single point (12 atoms, 200 k-points, spin-polarised): 57 s on 4 vCPUs (Intel Xeon).", "NumPy and SciPy, dipolar sum over the spin density: 14 s on 4 vCPUs (Intel Xeon).", "r²SCAN single point with force-theorem magnetic anisotropy, continued from the converged state, 2 runs (12 atoms, 200 k-points, spin-polarised): 9.8 min (1,600-point k-mesh for the non-self-consistent bands) and 21 min (5,400-point k-mesh for the non-self-consistent bands) on 4 vCPUs (Intel Xeon).", "Together these used 2.1 vCPU-hours."]}}